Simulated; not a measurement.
{"formula": "NaAlGe", "space_group": "P4/nmm", "property": "relaxed structure and ground state", "method": {"name": "MS2", "program": "VASP 6.6.1", "in_general": "The crystal is relaxed with density functional theory in VASP, a plane-wave PAW code, using MS2, a meta-GGA functional, with spin. DFT starts from a learned potential's guess (PET-MAD or PET-OMat) where that lies near the starting structure, and from the starting structure too where the guess goes far. A few collinear magnetic orders are tried wherever a moment survives, and the relaxation keeps the starting symmetry unless such an order lowers it. All this is at 0 K, for perfectly ordered crystals, without zero-point energy, spin–orbit coupling, a Hubbard U or long-range dispersion forces. VASP gives the energies, forces and stresses, and our own optimiser moves the atoms and the cell, with the stress corrected for the finite cutoff. In our tests, runs on one structure settled in states up to 0.17 eV per atom apart, and volumes were up to 8% too small."}, "structure": {"origin_choice": 2, "cell": {"a": 4.137, "c": 7.353}, "sites": [["Na", "2c", 0.25, 0.25, 0.3624], ["Al", "2a", 0.75, 0.25, 0], ["Ge", "2c", 0.25, 0.25, 0.7865]], "relaxed_in": "MS2", "starting_structure": "a measured one from the Crystallography Open Database", "before_relaxation": {"space_group": "P4/nmm", "origin_choice": 2, "cell": {"a": 4.164, "c": 7.427}, "sites": [["Na", "2c", 0.25, 0.25, 0.382], ["Al", "2a", 0.75, 0.25, 0], ["Ge", "2c", 0.25, 0.25, 0.783]]}}, "values": {"volume_Å3_per_atom": 20.97, "density_g_per_cm3": 3.24, "formation_energy_eV_per_atom": -0.195, "band_gap_eV": 0.0, "magnetic_order": "none"}, "measured": ["Measured at an unlisted temperature: a = 4.164 Å and c = 7.427 Å (Zeitschrift für Naturforschung B 34, 352, 1979; COD 7221266). The relaxed volume is 2.3% smaller. In the measured cell, the relaxed fractional coordinates put every atom within 0.15 Å of its measured place. One Na atom's 4 nearest Al in the measured crystal lie at a mean of 3.52 Å, and in the relaxed one the same atoms lie at a mean of 3.37 Å. One Na atom's 4 nearest Na in the measured crystal lie at a mean of 3.43 Å, and in the relaxed one the same atoms lie at a mean of 3.56 Å. Either the calculation or the measurement may be at fault, since published coordinates are often much less sure than the cell."], "notes_on_the_results": {"notes": ["Relaxed NaAlGe: space group P4/nmm, 6 atoms in the primitive cell, 20.97 Å³ per atom, 3.24 g/cm³", "Neighbours: Na has 5 Ge at 3.12 Å, 4 Al at 3.37 Å and 4 Na at 3.56 Å. Al has 4 Ge at 2.60 Å, 4 Al at 2.92 Å and 4 Na at 3.37 Å. Ge has 4 Al at 2.60 Å and 5 Na at 3.12 Å.", "DFT ends in this structure both from the starting structure and from a learned potential's guess.", "Formation energy: −0.195 eV per atom, from bcc Na (space group Im-3m), fcc Al (space group Fm-3m) and Ge (space group Fd-3m).", "Magnetism: no moments survive from a start with parallel spins.", "Band gap (MS2): none, as the valence and conduction bands overlap, by at least 0.23 eV. The density of states at the Fermi level, averaged over about 0.1 eV, is 0.14 per eV per atom."]}, "run_times": {"this_calculation": ["VASP, MS2 single point, 3 runs (6 atoms): from 68 s (36 k-points, spin-polarised, light settings) to 2.6 min (384 k-points) on 4 vCPUs (AMD EPYC), summing to 5.0 min.", "The learned potential PET-OMat, finite-difference Hessian to precondition DFT's relaxation, 2 runs (6 atoms): 8 to 10 s each on 4 vCPUs (Intel Xeon).", "VASP, MS2 relaxation (6 atoms, 150 k-points, 4 steps): 3.2 min on 16 vCPUs (AMD EPYC).", "VASP, MS2 relaxation (6 atoms, 75 k-points, 4 steps): 3.0 min on 4 vCPUs (AMD EPYC).", "VASP, MS2 single point with band energies (6 atoms, 384 k-points, bands at 433 k-points): 8.4 min on 16 vCPUs (AMD EPYC).", "Together these used 3.6 vCPU-hours."]}}